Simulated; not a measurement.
{"formula": "V2Ni9Ga", "space_group": "P4/mmm", "property": "orbital make-up of the electronic states", "method": {"name": "r²SCAN, with Löwdin's projections of the states", "program": "our DFT code", "known_error": "In our tests on 61 crystals, our DFT code and VASP agreed within 0.05 eV on a centre and 1 point on a share nine times in ten, but another choice of orbitals often changes a share by 10 to 60% of itself, and typically moves a centre by 0.1 eV, or by 0.3 for an early metal's d and 0.7 for a metal's p."}, "notes": ["Our DFT code projects the states on free atoms' orbitals, made orthogonal by Löwdin's method, and our own script averages over energy, so counts and shares are approximate.", "A shell's centre is the mean energy of the middle 80% of its filled states, over all its element's atoms, and its marks are the means around their 10% and 90% points. Its count includes its share of the bonds, so a formally empty shell has one too.", "Energies are from the Fermi level, and states are counted down to −12 eV, or −17 for V 3d, Ga 4s and Ga 4p. A shell may have gaps between its marks, so its centre is a mean and needn't be a level. Weight in a distant band can pull a mark far out, and the centre too.", "Densities of states are of both spins, and are converged to about 5%, except beside narrow peaks and in dips. Those at the Fermi level are averaged over about 0.1 eV, so beside a steep edge they take in its tail.", "The rest of the states lies in shells that aren't named, such as most elements' outer s, or in no orbital, as between the atoms. Most metals' empty p shells aren't projected on, so their neighbours' counts and shares take in part of that weight."], "caution": "The crystal's structure or ground state is in some doubt; see the notes after the results.", "structure": {"cell": {"a": 3.521, "c": 10.579}, "sites": [["V", "2g", 0, 0, 0.3305], ["Ni", "1c", 0.5, 0.5, 0], ["Ni", "2e", 0, 0.5, 0.5], ["Ni", "2h", 0.5, 0.5, 0.3352], ["Ni", "4i", 0, 0.5, 0.1711], ["Ga", "1a", 0, 0, 0]], "relaxed_in": "r²SCAN", "starting_structure": "a calculated one from the Alexandria database"}, "values": {"filled_shells": {"V 3d": {"electrons_per_atom": 3.9, "centre_eV": -3.03, "lower_mark_eV": -5.0, "upper_mark_eV": -0.8}, "Ni 3d": {"electrons_per_atom": 8.8, "centre_eV": -2.46, "lower_mark_eV": -4.3, "upper_mark_eV": -1.0}, "Ga 4s": {"electrons_per_atom": 1.3, "centre_eV": -7.79, "lower_mark_eV": -10.2, "upper_mark_eV": -2.8}, "Ga 4p": {"electrons_per_atom": 2.6, "centre_eV": -4.56, "lower_mark_eV": -7.6, "upper_mark_eV": -1.8}}, "states_at_the_fermi_level_per_eV_per_atom": 0.65, "mean_states_per_eV_per_atom_in_ranges_from_the_fermi_level": {"−1.5 to 0 eV": 1.14, "−0.3 to 0 eV": 0.33, "0 to 0.3 eV": 1.03, "0 to 1.5 eV": 1.02}, "shares_at_the_fermi_level_percent": {"Ni 3d": 47, "V 3d": 43, "Ga 4p": 4, "the rest": 6}, "states_at_the_fermi_level_per_eV_per_atom_of_its_element": {"V 3d": 1.66, "Ni 3d": 0.41, "Ga 4s": 0.014, "Ga 4p": 0.33}}, "ground_state": {"method": "r²SCAN", "program": "our DFT code", "energy_above_hull_meV_per_atom": 23, "magnetic_order": "ferromagnetic", "kind_of_order_is_decided_in_this_method": false}, "notes_on_the_results": {"notes": ["Within 1.5 eV of the Fermi level the density of states, per eV and atom and averaged over about 0.1 eV, is highest (2.46) at the lower end of that range. Within 1.5 eV of the Fermi level it is lowest (0.23) at −0.25 eV.", "The remaining notes are on the crystal's structure and ground state.", "The magnetic order is undecided, since the lowest states are too close to rank with confidence. DFT often gives a metal weak moments that the real one lacks, so this one's may not be real."]}, "run_times": {"this_property": ["Our DFT code, r²SCAN single point with density of states (12 atoms, 400 k-points, 2,527-point k-mesh for the density of states, spin-polarised): 95 s on 16 vCPUs (Intel Xeon)."]}}